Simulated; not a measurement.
{"formula": "Zn3P2S8", "space_group": "P-4n2", "property": "the band gap in LAK, TASK, mTASK or HLE17, semilocal stand-ins for a hybrid", "method": {"name": "a meta-GGA made for gaps, starting from the crystal as relaxed in r²SCAN", "program": "VASP 6.6.1", "settings": {"functional": "LAK"}, "run_in": "LAK", "in_general": "Each meta-GGA is self-consistent on the ground state's structure and magnetic order, without spin–orbit coupling. Against measured gaps, our mean signed errors for s–p semiconductors and for insulators over 4.5 eV were: TASK +0.1 and −0.5 eV, mTASK +0.4 and +0.5, LAK −0.2 and −2.4, HLE17 −0.3 and −1.7, and r²SCAN −0.6 and −2.5. All were low for oxides with empty d shells, and TASK averaged −0.7 in oxides and fluorides. VASP gives the levels, and our own scripts find the band edges. Any check in GPAW calls Libxc through a wrapper of our own for LAK and HLE17, and makes some of its PAW files afresh."}, "structure": {"cell": {"a": 7.833, "c": 9.096}, "sites": [["Zn", "2a", 0, 0, 0], ["Zn", "4h", 0, 0.5, 0.0154], ["P", "4f", 0.2423, 0.2577, 0.25], ["S", "8i", 0.0235, 0.7485, 0.8622], ["S", "8i", 0.0312, 0.237, 0.3749]], "relaxed_in": "r²SCAN", "starting_structure": "a measured one from the Crystallography Open Database"}, "values": {"band_gap_in_LAK_in_eV": 2.99, "excess_of_the_least_direct_gap_over_the_band_gap_in_LAK_in_eV": 0}, "notes_on_the_results": {"notes": ["Band gap in LAK, by VASP, on the structure that r²SCAN gave: 2.99 eV, direct, at Γ.", "Band gap in r²SCAN itself, by our DFT code in the ground state: 2.72 eV, direct, at Γ."]}, "run_times": {"this_calculation": ["VASP, LAK ground state and band-edge search (26 atoms, 3×3×3 k-mesh): 9.9 min on 16 vCPUs (AMD EPYC)."]}}